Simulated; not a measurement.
{"formula": "Am2OCl8", "space_group": "Immm", "property": "magnetic ordering temperature, exchange couplings and magnons", "method": {"name": "r²SCAN linear response, with a classical Monte Carlo", "program": "The DFT code and UppASD 6.0.2", "known_error": "Our tests had too few crystals with such spins to give its error, but a weak ferromagnet's temperature can be over ten times too high."}, "notes": ["These values belong to the calculated collinear order, which may well not be the real one, and another order would have others.", "The spins are turned slightly, with all the electrons free to relax, and the energy is mapped on E = −Σ J e·e over pairs of unit vectors, so a positive J favours parallel spins.", "The response is on a k-mesh of 162 points, with 232 empty bands and a smearing of 0.1 eV.", "The Curie–Weiss temperature is much rougher than an ordering temperature, and can have the wrong sign where couplings compete.", "An element's sites are numbered as they come in the structure.", "The remaining notes are on the crystal's structure and ground state.", "Nearly all the compounds of Am from which the hull is built are copies of like elements' compounds, so a missing competing phase is likelier than usual.", "A partly filled 5f shell has several states in r²SCAN, and a calculation can end in one that is up to 0.1 eV per atom above the lowest, with another gap and another ranking of the magnetic orders. In our tests against measurement, r²SCAN bound trivalent americium too weakly, by about 0.8 eV for each Am atom, and tetravalent by 0.4. So it can make americium divalent where it really isn't.", "r²SCAN+rVV10 can give a metal moments that are too large, or that the real one lacks, and can choose the wrong order."], "caution": "Some of these results are doubtful; see the notes after them.", "structure": {"cell": {"a": 5.347, "b": 8.758, "c": 14.182}, "sites": [["Am", "4i", 0, 0, 0.1424], ["O", "2a", 0, 0, 0], ["Cl", "4i", 0, 0, 0.32], ["Cl", "4j", 0.5, 0, 0.1372], ["Cl", "8l", 0, 0.2844, 0.1403]], "relaxed_in": "r²SCAN+rVV10", "starting_structure": "a guess, made by putting other elements into another crystal's structure, with its cell estimated from like compounds, by learned potentials and a fit to DFT's volumes"}, "values": {"neel_temperature_K": null}, "ground_state": {"method": "r²SCAN+rVV10", "program": "dft", "energy_above_hull_meV_per_atom": 251, "magnetic_order": "antiferromagnetic", "kind_of_order_is_decided_in_this_method": false}, "notes_on_the_results": {"notes": ["Because of the f moments of Am, none of the figures below is given as a value.", "An oxide or a halide without a gap is often a false metal, whose couplings can be far from the real crystal's.", "In this calculation it is a metal. Its spins are Am 4.05 μB, with what they induce around them. The moments on Cl1 (0.28 μB) and Cl3 (0.25 μB) count as induced, and not as spins. Spin–orbit coupling is left out, and the functional describes the f moments of Am badly, so what follows may be far from the truth.", "The chief couplings in meV, each with the first atom's number of such neighbours and how their spins lie: Am–Am +2.6 (1 at 4.04 Å, opposed), +15.8 (2 at 5.35 Å, parallel), +8.9 (4 at 5.97 Å, parallel), −1.4 (2 at 6.70 Å, opposed), +0.9 (4 at 10.26 Å, parallel).", "All of one atom's couplings add up to: Am +69.5 meV. In such a sum each counts as positive where it favours this order. The model fades them out between 7 and 14 Å, and each sum is of the faded ones, though the chief couplings are given whole. In the model, parallel spins lie 0.39 meV per spin above this order, with the structure held.", "In the model this order is stable against every small turn, so no spiral, canting or other order lies lower.", "In a classical Monte Carlo (UppASD) it orders at 138 K, against 269 K in mean field. In one direction its order has next to no stiffness, since its layers or chains are hardly coupled or since couplings cancel, and a lone layer or chain of such spins never quite orders. So the Monte Carlo's figure is only an estimate: the temperature at which the order spreads across the finite sample that was simulated, or across one of its layers. Whether and where the real crystal orders would depend on its anisotropy and on quantum fluctuations, which are left out. The Curie–Weiss temperature is +266 K.", "Magnons, by UppASD's linear spin-wave theory without anisotropy: their band is 53 meV wide, and a softer mode lies below the long waves, so no speed is given for them. The higher magnons would be broadened by the electrons' spin flips.", "The remaining notes are on the crystal's structure and ground state.", "The crystal's relaxation moved far from the starting structure.", "The ground state's moments on americium are the spins alone, without the orbital moments that spin–orbit coupling brings. The real moments on americium, and their order, may be quite different, or they may vanish.", "The magnetic order is undecided, since the lowest states are too close to rank with confidence.", "r²SCAN puts the filled 5f levels of americium too high and the empty ones too low, which can close a gap. Such salts are usually insulators, so the real crystal may well have a gap."]}, "run_times": {"this_property": ["r²SCAN single point (22 atoms, 30 k-points, spin-polarised, light settings): 44 s on 16 vCPUs (Intel Xeon).", "r²SCAN single point with exchange couplings (22 atoms, 162 k-points, spin-polarised): 45 min on 32 vCPUs (Intel Xeon).", "UppASD, classical Heisenberg Monte Carlo temperature scan with the model's ground state and spin waves (4 spins and 124 couplings per cell, supercells of some thousands of spins): 61 s on 16 vCPUs (AMD EPYC).", "Together these used 24 vCPU-hours."]}}